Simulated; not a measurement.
{"material": "amorphous SiO₂/largely crystalline HfO₂ with an oxide layer of 50% Dy and 50% La", "family": "dipole layers between amorphous silica and largely crystalline hafnia", "design": {"dopant": "La", "codopant": "Dy", "share": 50}, "added_cations_1e14_per_cm2": {"Dy": 3.63, "La": 3.63}, "method": "Learned potentials made this structure. NEP89 quenched the two films, and PET-MAD relaxed them, and then, with every mass set to 25 u, melted the middle of the stack at 5000 K, held it at 3200 K for 4.5 ps, cooled it to 1400 K in 9 ps and then to 100 K, and relaxed it. r²SCAN in our DFT code at 500 eV (PAW, Γ point, dipole correction) then relaxed it for up to 12 steps, towards 0.12 eV/Å. Atoms tagged 0 stayed where the potentials put them, and those tagged 2 moved as one body. The undoped stacks' and crystalline oxides' values were calculated beforehand in our DFT code, with the same PAW files. A threshold shift is the vacuum step of a blank, which is the same stack with a layer of HfO₂, less this stack's. The learned potential is poor for open 4f shells, so it melted Y in place of Dy, and only the DFT relaxation tells the two apart. There Dy is trivalent, with its 4f electrons held in the core, so their levels are left out of the gap.", "check_against_measurements": "This method missed its check: for six elements, differences between mean shifts were 0.32 V off, where 0.25 was allowed and predicting no change gives 0.44. That supports a large change's direction, and not its size. The other quantities are unchecked. Measured with Dy alone, in other stacks: about −0.25 V from a 1 nm cap, of which an unknown share reached the interface (Van Elshocht et al., Journal of Vacuum Science and Technology B 27, 209, 2009).", "limits": "There is no silicon channel, gate metal or fixed charge, and the layer was put at the interface by hand. The potentials have no explicit long-range electrostatics. PET-MAD's energies favour large dipoles more than r²SCAN's do, so it probably exaggerates differences between layers. The slab's free faces can set its gap. The melt's height is fixed by an assumed volume for each oxide, which the added thickness mostly repeats.", "note": "This is one small glass. Its step scatters from glass to glass by 0.6 to 1.2 V, depending on the layer, so only the mean of many is a prediction. A state's shares are as our DFT code divides it among the atoms, and another division would give other shares.", "caution": "Some of these results are doubtful; see the notes after them.", "zero_of_the_shifts": "The blank only adds HfO₂ to HfO₂, which should shift nothing, yet its vacuum step lies 0.26 ± 0.05 V from that of the stack with no layer, for an unknown cause. So the zero of these shifts is unsure by about that much, and those from the blank were mostly more negative than the measured ones.", "threshold_shift_of_all_cells_V": {"mean": -0.479, "standard_error": 0.073, "cells": 128, "mean_from_the_stack_with_no_layer": -0.215}, "r2SCAN": {"vacuum_step_hafnia_less_silica_eV": -0.935, "slab_gap_eV": 4.044, "highest_filled_state_shares": {"O": 0.95, "Si": 0.0, "Hf": 0.04, "La": 0.0, "Dy": 0.0}, "lowest_empty_state_shares": {"O": 0.46, "Si": 0.03, "Hf": 0.31, "La": 0.14, "Dy": 0.06}, "threshold_shift_V": -1.01, "largest_force_left_eV_per_angstrom": 0.114, "dopants": {"Dy": {"effective_coordination_number": 5.45, "oxygen_bond_angstrom": 2.267, "share_of_its_oxygens_on_Si": 0.53, "share_of_its_oxygens_on_Hf": 0.53}, "La": {"effective_coordination_number": 5.29, "oxygen_bond_angstrom": 2.423, "share_of_its_oxygens_on_Si": 0.86, "share_of_its_oxygens_on_Hf": 0.27}}, "Si_O_Si_bridges": 38, "oxygens_on_one_Si": 20, "O_O_bonds": 0}, "structure_from_the_learned_potentials": {"cell_angstrom": [10.5, 10.5, 30.0], "elements": "O O O O O Si Si O Si Si Si Si O O O O O O Si O O O Si O Si Si O Si Si O O O O O O Si O O O O Si O O O O Si Si Si O O O Si Si Si O O O O O O O Si O O O Si O O Si Si O O Hf Hf O Hf Hf O Hf O O O O O Hf O O O O Hf O O Hf Hf Hf Hf Hf O Hf O O Hf Hf O O O O O O O O Hf O O Hf O Hf O O O O O Hf O O Hf O O O O O Hf O O O O Hf O Hf O O O Hf O O O La O O O O La Dy O O La Dy O O Dy Dy O O La", "tags": "11100010101011010011110001001100010111001110101101010011110111000111000021212112221112111112212111112221211122222222222121111112212221112112122211111111111111111111", "positions_angstrom": [[7.65, 0.346, 10.489], [1.367, 8.296, 10.129], [2.072, 2.845, 16.771], [3.056, 2.138, 5.576], [9.836, 2.84, 7.868], [6.588, 8.017, 8.825], [0.23, 8.273, 11.272], [6.633, 6.939, 7.621], [2.876, 8.254, 9.635], [5.746, 5.693, 7.133], [4.459, 2.3, 11.296], [9.728, 3.36, 6.314], [9.572, 9.195, 10.648], [1.716, 0.369, 17.424], [7.892, 8.933, 8.67], [1.001, 2.41, 12.654], [4.562, 0.267, 6.743], [6.863, 2.815, 7.808], [6.491, 6.391, 11.573], [3.627, 3.897, 15.045], [7.628, 2.197, 12.343], [6.675, 7.317, 10.263], [1.737, 2.535, 6.409], [1.404, 1.349, 7.485], [3.181, 6.99, 6.988], [0.842, 5.561, 10.403], [0.522, 5.616, 8.818], [4.098, 9.515, 7.61], [7.192, 10.308, 14.772], [3.505, 6.522, 13.164], [2.936, 9.624, 8.761], [5.341, 8.984, 8.499], [10.031, 4.957, 6.439], [5.968, 9.375, 15.384], [1.696, 6.51, 6.587], [1.309, 2.571, 11.087], [3.777, 7.942, 10.976], [0.496, 4.039, 10.872], [3.284, 7.019, 8.623], [5.412, 4.876, 8.494], [2.889, 1.41, 17.053], [0.51, 1.641, 10.01], [2.898, 2.335, 10.747], [1.871, 3.975, 7.178], [4.366, 2.988, 12.744], [6.883, 3.196, 6.214], [1.529, 9.679, 13.876], [8.343, 5.364, 15.643], [3.531, 8.483, 6.487], [8.811, 4.825, 17.138], [0.426, 2.668, 5.453], [3.643, 6.378, 11.585], [5.512, 3.273, 8.608], [0.095, 1.511, 8.441], [10.435, 6.626, 11.277], [6.164, 7.258, 12.891], [2.214, 8.58, 14.896], [0.795, 0.335, 14.723], [6.562, 4.777, 6.084], [5.27, 0.879, 11.544], [5.039, 5.57, 11.325], [8.684, 10.01, 9.547], [9.449, 0.382, 8.343], [4.343, 6.039, 6.408], [8.344, 2.953, 5.606], [6.91, 0.849, 11.859], [5.419, 2.944, 10.162], [7.578, 5.269, 11.959], [0.892, 5.282, 7.279], [4.426, 1.811, 6.366], [4.299, 2.592, 7.79], [5.72, 2.302, 5.518], [7.349, 1.723, 24.116], [0.363, 2.862, 20.46], [2.096, 0.58, 24.536], [8.865, 5.154, 19.237], [3.848, 1.73, 24.116], [7.488, 1.101, 18.025], [5.765, 4.256, 19.082], [2.093, 5.833, 24.544], [0.346, 2.983, 22.537], [9.096, 8.273, 24.485], [1.789, 5.528, 16.842], [1.97, 1.575, 20.103], [3.544, 2.709, 20.423], [5.601, 0.579, 24.539], [0.13, 4.046, 18.719], [5.602, 2.418, 20.169], [7.017, 8.626, 18.107], [3.608, 4.603, 16.884], [9.434, 1.557, 20.18], [0.344, 5.508, 22.729], [3.844, 6.983, 24.114], [0.486, 8.066, 20.381], [9.097, 9.641, 23.007], [5.88, 7.108, 17.421], [7.453, 1.51, 20.072], [5.18, 4.828, 20.925], [7.556, 2.762, 16.77], [2.13, 4.062, 20.956], [9.094, 5.831, 24.547], [0.345, 1.726, 24.117], [5.597, 9.644, 23.011], [4.468, 6.056, 18.594], [5.596, 5.835, 24.543], [1.839, 9.499, 20.969], [6.986, 5.968, 18.834], [3.741, 3.71, 18.73], [7.348, 0.258, 22.719], [5.595, 3.022, 24.491], [9.097, 3.018, 24.499], [2.095, 9.647, 23.007], [2.093, 8.274, 24.48], [0.345, 8.234, 22.527], [7.347, 6.98, 24.116], [0.345, 0.261, 22.721], [9.096, 4.39, 23.024], [7.355, 2.981, 22.538], [5.592, 8.276, 24.486], [2.135, 6.883, 20.417], [3.847, 8.235, 22.527], [9.597, 2.434, 16.396], [0.317, 4.083, 16.741], [9.269, 7.014, 19.761], [9.856, 5.217, 15.001], [7.436, 8.418, 20.137], [9.299, 4.277, 20.934], [7.351, 8.23, 22.529], [3.845, 5.508, 22.73], [3.972, 1.156, 18.291], [3.849, 0.261, 22.723], [5.596, 4.396, 23.021], [2.098, 3.021, 24.491], [5.761, 3.869, 17.017], [7.634, 3.406, 18.91], [6.565, 10.24, 20.217], [0.344, 6.982, 24.113], [4.232, 8.708, 17.726], [4.058, 6.555, 20.693], [9.095, 0.574, 24.537], [9.158, 9.292, 20.86], [7.348, 5.507, 22.73], [2.093, 4.394, 23.02], [3.848, 2.983, 22.534], [4.402, 6.392, 16.046], [7.581, 4.074, 14.925], [10.001, 0.103, 16.733], [6.891, 1.269, 15.522], [7.243, 6.507, 15.878], [2.817, 10.398, 13.134], [6.9, 10.298, 13.144], [4.525, 8.752, 13.58], [2.765, 2.005, 14.054], [0.676, 8.833, 12.717], [2.41, 5.69, 10.801], [9.076, 3.79, 12.835], [5.682, 10.42, 17.352], [5.535, 7.8, 20.525], [8.628, 9.787, 15.2], [2.722, 9.982, 19.174], [2.484, 7.658, 16.807], [1.1, 8.548, 18.446], [3.767, 1.018, 15.767], [5.302, 4.946, 13.998]]}, "structure_after_r2SCAN": {"cell_angstrom": [10.5, 10.5, 30.0], "elements": "O O O O O Si Si O Si Si Si Si O O O O O O Si O O O Si O Si Si O Si Si O O O O O O Si O O O O Si O O O O Si Si Si O O O Si Si Si O O O O O O O Si O O O Si O O Si Si O O Hf Hf O Hf Hf O Hf O O O O O Hf O O O O Hf O O Hf Hf Hf Hf Hf O Hf O O Hf Hf O O O O O O O O Hf O O Hf O Hf O O O O O Hf O O Hf O O O O O Hf O O O O Hf O Hf O O O Hf O O O La O O O O La Dy O O La Dy O O Dy Dy O O La", "tags": "11100010101011010011110001001100010111001110101101010011110111000111000021212112221112111112212111112221211122222222222121111112212221112112122211111111111111111111", "positions_angstrom": [[7.576, 0.338, 10.417], [1.312, 8.26, 10.075], [1.846, 2.562, 16.63], [3.056, 2.138, 5.576], [9.836, 2.84, 7.868], [6.588, 8.017, 8.825], [0.155, 8.233, 11.202], [6.633, 6.939, 7.621], [2.831, 8.248, 9.618], [5.746, 5.693, 7.133], [4.404, 2.258, 11.254], [9.728, 3.36, 6.314], [9.541, 9.223, 10.621], [1.559, 0.024, 17.212], [7.892, 8.933, 8.67], [0.902, 2.38, 12.625], [4.562, 0.267, 6.743], [6.863, 2.815, 7.808], [6.422, 6.316, 11.523], [3.365, 3.793, 14.915], [7.463, 2.09, 12.326], [6.635, 7.313, 10.261], [1.737, 2.535, 6.409], [1.404, 1.349, 7.485], [3.181, 6.99, 6.988], [0.779, 5.529, 10.396], [0.522, 5.616, 8.818], [4.098, 9.515, 7.61], [7.052, 10.091, 14.618], [3.414, 6.454, 13.103], [2.936, 9.624, 8.761], [5.341, 8.984, 8.499], [10.031, 4.957, 6.439], [5.822, 9.183, 15.241], [1.696, 6.51, 6.587], [1.249, 2.565, 11.076], [3.711, 7.907, 10.96], [0.416, 4.011, 10.842], [3.284, 7.019, 8.623], [5.412, 4.876, 8.494], [2.694, 1.135, 16.921], [0.477, 1.616, 10.007], [2.836, 2.35, 10.729], [1.871, 3.975, 7.178], [4.334, 2.874, 12.728], [6.883, 3.196, 6.214], [1.437, 9.609, 13.758], [8.137, 5.172, 15.517], [3.531, 8.483, 6.487], [8.602, 4.606, 16.994], [0.426, 2.668, 5.453], [3.58, 6.324, 11.53], [5.512, 3.273, 8.608], [0.095, 1.511, 8.441], [10.348, 6.6, 11.212], [6.077, 7.126, 12.868], [2.128, 8.505, 14.756], [0.672, 0.254, 14.579], [6.562, 4.777, 6.084], [5.157, 0.797, 11.41], [4.963, 5.524, 11.233], [8.659, 10.026, 9.526], [9.449, 0.382, 8.343], [4.343, 6.039, 6.408], [8.344, 2.953, 5.606], [6.782, 0.758, 11.779], [5.386, 2.933, 10.155], [7.521, 5.19, 11.829], [0.892, 5.282, 7.279], [4.426, 1.811, 6.366], [4.299, 2.592, 7.79], [5.72, 2.302, 5.518], [7.057, 1.291, 23.929], [0.102, 2.507, 20.266], [1.804, 0.147, 24.349], [8.614, 4.835, 19.087], [3.556, 1.298, 23.929], [7.23, 0.855, 17.839], [5.507, 3.957, 18.932], [1.801, 5.401, 24.357], [0.054, 2.551, 22.35], [8.804, 7.84, 24.298], [1.532, 5.307, 16.713], [1.683, 1.204, 19.888], [3.276, 2.326, 20.213], [5.309, 0.147, 24.352], [-0.117, 3.743, 18.556], [5.355, 2.128, 20.007], [6.778, 8.34, 17.937], [3.341, 4.381, 16.786], [9.178, 1.219, 19.927], [0.052, 5.076, 22.542], [3.552, 6.551, 23.927], [0.237, 7.71, 20.187], [8.805, 9.208, 22.82], [5.612, 6.831, 17.334], [7.197, 1.209, 19.889], [4.944, 4.536, 20.763], [7.318, 2.54, 16.596], [1.864, 3.662, 20.767], [8.802, 5.399, 24.36], [0.053, 1.294, 23.93], [5.306, 9.212, 22.824], [4.193, 5.74, 18.462], [5.304, 5.403, 24.356], [1.565, 9.134, 20.793], [6.727, 5.691, 18.732], [3.496, 3.394, 18.568], [7.057, -0.174, 22.532], [5.304, 2.589, 24.304], [8.805, 2.586, 24.312], [1.803, 9.214, 22.82], [1.801, 7.842, 24.292], [0.053, 7.802, 22.34], [7.055, 6.548, 23.929], [0.053, -0.171, 22.534], [8.804, 3.958, 22.837], [7.064, 2.548, 22.351], [5.3, 7.843, 24.298], [1.849, 6.502, 20.278], [3.555, 7.803, 22.34], [9.36, 2.233, 16.216], [0.099, 3.844, 16.594], [9.02, 6.701, 19.544], [9.644, 5.053, 14.862], [7.173, 8.08, 19.96], [9.016, 3.902, 20.757], [7.059, 7.798, 22.342], [3.553, 5.075, 22.544], [3.731, 0.858, 18.197], [3.558, -0.171, 22.536], [5.304, 3.963, 22.834], [1.806, 2.588, 24.304], [5.524, 3.669, 16.834], [7.379, 3.126, 18.722], [6.323, 9.939, 19.961], [0.052, 6.55, 23.926], [4.007, 8.414, 17.588], [3.779, 6.239, 20.564], [8.803, 0.142, 24.35], [8.874, 8.934, 20.694], [7.056, 5.075, 22.543], [1.801, 3.961, 22.833], [3.556, 2.551, 22.347], [4.152, 6.18, 15.947], [7.392, 3.887, 14.785], [9.825, -0.067, 16.512], [6.766, 1.048, 15.339], [6.989, 6.265, 15.761], [2.702, 10.331, 12.996], [6.748, 10.13, 12.991], [4.394, 8.69, 13.449], [2.658, 1.924, 13.978], [0.576, 8.741, 12.656], [2.343, 5.635, 10.772], [8.943, 3.678, 12.742], [5.475, 10.139, 17.237], [5.224, 7.539, 20.339], [8.476, 9.518, 15.008], [2.484, 9.64, 19.008], [2.258, 7.436, 16.598], [0.893, 8.229, 18.275], [3.645, 0.84, 15.661], [5.15, 4.866, 13.995]]}, "notes_on_the_results": {"known_limit": "Where our DFT code holds a lanthanide's 4f shell in the core, it uses pslibrary's PAW files with an added f projector. That projector was set by agreement with VASP, so a repeat in VASP isn't wholly independent. "}, "run_times": ["melt and quench of 2 cells with the learned potential PET-MAD, 64 runs (164 atoms): 2,774 to 5,912 s each on 4 vCPUs (AMD EPYC, Intel Xeon).", "r²SCAN relaxation in our DFT code, 128 runs (164 atoms): 111 to 2,070 s each on 16 vCPUs (AMD EPYC, Intel Xeon).", "HSE06 single point in our DFT code, 4 runs (164 atoms): 469 to 1,177 s each on 16 vCPUs (AMD EPYC, Intel Xeon)."]}